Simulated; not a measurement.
{"property": "formation energy and charge levels of a defect in a 2D semiconductor or insulator", "host": "monolayer GeS (puckered)", "formula": "GeS", "defect": "an adatom of N", "symbol": "N_ad", "series": ["Adatoms on monolayer GeS, with what is put in changing", "Monolayers with N as an adatom, with the host changing"], "method": "Plane-wave PAW DFT in our DFT code, on a free-standing monolayer that repeats only in its plane, with no symmetry and no vibrations. r²SCAN+rVV10 made 116 rough relaxations in a cell of 48 sites at one k-point, from different sites, remade bonds, random moves and net spins, and from the lowest neutral shapes among 120 relaxations in a learned potential. The search had no starts from the learned potential PET-MAD. In 3,051 other cases its starts gave a neutral form over 0.1 eV (4% of a typical gap) below the other first starts' in 1.0%, and such a form of another defect in 2.4%. That test covered only neutral states. r²SCAN+rVV10 relaxed the lowest few at each charge in the main cell of 100 sites at Γ, and HSE06, which has no dispersion here, relaxed the lowest few of those, and each charge's shape at the next. r²SCAN+rVV10 also tried HSE06's lowest. rev-vdW-DF2 relaxed only r²SCAN+rVV10's lowest, or failing that HSE06's. Each of these three functionals has its own lattice, which is held. Forces were brought under 0.025 eV/Å. The charges from −2 to +2 were tried. The screened hybrid is a single point on HSE06's structure. It is r²SCAN with a share of exact exchange that follows the sheet's calculated screening, from 12% at short range to 100% at long range. Spin–orbit coupling is only in the values that name it, which are single points with any moment along the normal. Each listed charge's lowest state in the main cell was tested by our DFT code's search for lower electronic states. A charged cell is corrected to a lone defect by our own form of the dielectric-slab correction (after Komsa and others, Phys. Rev. X 4, 031044), with r²SCAN+rVV10's static polarisabilities and the far atoms' potentials.", "lab_check_and_known_error": "This kind missed its lab check for levels, sites and ionisation energies, and passed it for the type of doping. The levels were measured by tunnelling in Mo and W dichalcogenides on substrates, while these sheets are free, and are themselves uncertain by 0.1 to 0.35 eV. With spin–orbit shifts added, HSE06's one-electron levels missed 21 measured depths by 0.30 eV on average (14% of the gap, against a mark of 10%), mostly by being shallower, and ordered 87% of clearly different pairs rightly. Its charge transition levels missed 12 by 0.29 eV (15%), the screened hybrid's by 0.27 (14%), and both ordered only 55% rightly. HSE06 had the measured type of doping in 24 of 26 cases, and the site, shape or spin in 10 of 14, some of them measured on thicker crystals, and two hosts' ionisation energies missed by 3% on average. Before doubtful measurements were set aside those were 25 of 29, 10 of 15 and, for three hosts, 6%. No formation energy was checked against a measurement. In r²SCAN+rVV10, and mostly in Mo and W dichalcogenides, a cell about twice as large moved formation energies and levels by 0.02 eV on average (under 1% of the mean energy or gap), though a shallow carrier's can move by 0.2. In that functional VASP repeated 49 formation energies to 0.02 eV on average (0.7% of their mean size), and 99 levels to under 0.01 eV (0.3% of the gap). In 59 cases from across this kind, a search with three times the starts found an HSE06 state that was over 0.1 eV lower (4% of a typical gap) at 10 of 195 charges, by up to 0.85 eV, though at none in a Mo or W dichalcogenide.", "definitions": "A defect counts as named while its guests stay near their sites and no other atom leaves its own by most of a bond. Other defects of the same atoms, such as swaps, weren't searched in full. Charge transition levels are thermodynamic, between the lowest shapes and spins found at each charge, and include the weakly screened energy of charging a sheet in vacuum. Of the band gaps, only the screened hybrid's and G₀W₀'s have that energy too, so a level just beyond another method's edge (a negative depth) can be inside a free sheet's gap. The screened hybrid's depths can be a few tenths of an eV too large, as its gap is mostly wider than G₀W₀'s and lacks spin–orbit coupling. A substrate or a dielectric would narrow the gap, and make donors and acceptors shallower. A carrier spreads over the cell if its mean weight on the outer half of the atoms is over 60% of that on all. A charge that is only such a carrier isn't counted, and a method that doesn't hold a charge has no value for its levels. A defect that is positive at mid-gap acts as a donor, and one that is negative as an acceptor, while a neutral one may still be a deep trap. There two charges are given where a level lies within 0.1 eV, and a neutral defect's spread carrier counts as given up. The screening length is 2π times the in-plane polarisability. One-electron levels are Kohn–Sham eigenvalues above that method's valence band, aligned by the far atoms with no charge correction. They're among the ten bands on either side of the last filled one, less those that spread over the cell. Without spin or spin–orbit coupling each holds two electrons. HSE06's solid reservoirs have r²SCAN+rVV10's cells, which are scaled to its own minimum unless they hold layers, chains or molecules. In a limit that is rich in one of the host's elements, the monolayer sets the other's, and no further compound is considered. A method in which the monolayer is unstable against its elements has no such limits. Heights count from the bent sheet, and nearest atoms are in Å from the defect's middle, with z along the normal. Moments are Hirshfeld's. A small v is a vacancy.", "notes": ["In HSE06 and r²SCAN+rVV10 neutral N_ad is metastable, since the same atoms are lower as another defect, which is described at the end. No barrier between them was calculated, and no other neutral value is of that form.", "At the charge +2, r²SCAN+rVV10 didn't hold a further hole at the defect.", "In r²SCAN+rVV10 the level to the charge -2 lies well inside the conduction band, and isn't listed."], "host_values": {"lattice_constants_Å": {"HSE06": [3.543, 4.653], "r²SCAN+rVV10": [3.533, 4.606], "rev-vdW-DF2": [3.67, 4.376]}, "bonds_in_HSE06_Å": {"Ge–S": [2.4, 2.41]}, "band_gap_eV": {"HSE06": 2.46, "screened hybrid": 3.46, "r²SCAN+rVV10": 1.98, "rev-vdW-DF2": 1.65, "r²SCAN+rVV10 with spin–orbit coupling": 1.96, "G₀W₀ from r²SCAN, on HSE06's structure": 3.44}, "valence_band_from_the_vacuum_eV": {"HSE06": -5.59, "screened hybrid": -6.14, "r²SCAN+rVV10": -5.34, "rev-vdW-DF2": -5.16, "r²SCAN+rVV10 with spin–orbit coupling": -5.34}, "static_screening_length_in_r²SCAN+rVV10_Å": 34.8, "carriers_trapped_by_the_perfect_sheet": {"about": "In the same cells and methods, the sheet with no defect was searched for a pair of holes or of electrons that traps itself, from joined atoms and broken bonds, and in HSE06 for a single carrier, from a few distortions. A positive depth means that they are lower trapped than in the band, and a negative one that the state is metastable. No barrier to trapping was calculated, and none of this was checked against a measurement.", "states": [{"carriers": "an electron", "structure_in_HSE06": "No bond is made or broken. The sheet bends by 0.1 Å across the cell. The largest moment is 0.28 μB, on Ge.", "transition": "(0/-1)", "below_the_conduction_band_eV": {"HSE06": -0.33, "screened hybrid": 0.19}}, {"carriers": "two electrons", "structure_in_HSE06": "One S lies 0.87 Å outwards and 0.64 Å sideways from a site of S, with 2 Ge at 2.31 Å. From it, that site's other neighbours are 1 Ge at 3.06 Å. Of the host's atoms, these have drawn apart: Ge–S from 2.41 to 3.12 Å and Ge–S from 2.41 to 3.13 Å. The sheet bends by 0.4 Å across the cell.", "transition": "(0/-2)", "below_the_conduction_band_eV": {"HSE06": -0.29, "screened hybrid": 0.2, "r²SCAN+rVV10": -0.5}}, {"carriers": "a hole", "structure_in_HSE06": "No bond is made or broken. The sheet bends by 0.2 Å across the cell. The largest moment is 0.40 μB, on Ge.", "transition": "(+1/0)", "above_the_valence_band_eV": {"HSE06": -0.45, "screened hybrid": 0.01}}, {"carriers": "two holes", "structure_in_HSE06": "One S lies 0.40 Å outwards and 1.13 Å sideways from a site of S, with 3 Ge at 2.27, 2.50 and 2.58 Å. From it, that site's other neighbours are 1 Ge at 4.03 Å. The sheet bends by 0.5 Å across the cell.", "transition": "(+2/0)", "above_the_valence_band_eV": {"HSE06": -0.61, "screened hybrid": -0.24, "r²SCAN+rVV10": -0.97}}]}, "formation_energy_eV_per_formula_unit": {"HSE06": -0.44, "r²SCAN+rVV10": -0.32, "rev-vdW-DF2": -0.46}}, "formation_energy_when_neutral_eV": {"caution": "Some of these results are doubtful; see the notes after them.", "from N₂ gas": {"HSE06": 2.63, "r²SCAN+rVV10": 2.34, "rev-vdW-DF2": 2.1}, "notes_on_the_results": {"caution": ["At the charge 0 the same atoms were 0.2 eV lower as another defect, in HSE06, which isn't counted."]}}, "energy_released_as_the_free_neutral_atom_joins_the_sheet_eV": {"HSE06": 2.28, "r²SCAN+rVV10": 2.46, "rev-vdW-DF2": 3.05}, "charge_with_the_Fermi_level_at_mid_gap": {"HSE06": "-1", "screened hybrid": "-1", "r²SCAN+rVV10": "-1", "rev-vdW-DF2": "-1"}, "charges_stable_within_the_gap": {"HSE06": [1, 0, -1], "screened hybrid": [1, 0, -1]}, "charge_transition_levels": [{"transition": "(+1/0)", "caution": "Some of these results are doubtful; see the notes after them.", "from_the_vacuum_eV": {"HSE06": -4.73, "screened hybrid": -4.91, "r²SCAN+rVV10": -4.9, "rev-vdW-DF2": -4.88, "r²SCAN+rVV10 with spin–orbit coupling": -4.9}, "above_the_valence_band_eV": {"HSE06": 0.87, "screened hybrid": 1.23, "r²SCAN+rVV10": 0.44, "rev-vdW-DF2": 0.27, "r²SCAN+rVV10 with spin–orbit coupling": 0.44}, "below_the_conduction_band_eV": {"HSE06": 1.59, "screened hybrid": 2.23, "r²SCAN+rVV10": 1.54, "rev-vdW-DF2": 1.38, "r²SCAN+rVV10 with spin–orbit coupling": 1.52}, "notes_on_the_results": {"caution": ["At the charge 0 the same atoms were 0.2 eV lower as another defect, in HSE06, which isn't counted."]}}, {"transition": "(0/-1)", "caution": "Some of these results are doubtful; see the notes after them.", "from_the_vacuum_eV": {"HSE06": -4.65, "screened hybrid": -4.69, "r²SCAN+rVV10": -4.6, "rev-vdW-DF2": -4.58, "r²SCAN+rVV10 with spin–orbit coupling": -4.6}, "above_the_valence_band_eV": {"HSE06": 0.94, "screened hybrid": 1.45, "r²SCAN+rVV10": 0.74, "rev-vdW-DF2": 0.57, "r²SCAN+rVV10 with spin–orbit coupling": 0.74}, "below_the_conduction_band_eV": {"HSE06": 1.51, "screened hybrid": 2.01, "r²SCAN+rVV10": 1.24, "rev-vdW-DF2": 1.08, "r²SCAN+rVV10 with spin–orbit coupling": 1.22}, "notes_on_the_results": {"caution": ["At the charge 0 the same atoms were 0.2 eV lower as another defect, in HSE06, which isn't counted."]}}], "agreement_of_the_methods": "HSE06, r²SCAN+rVV10 and rev-vdW-DF2 agree on the sign of the formation energy from the elements, and span 0.53 eV, or 20% of the largest. HSE06, screened hybrid, r²SCAN+rVV10 and rev-vdW-DF2 agree on its charge at mid-gap. From the vacuum, the 4 functionals' (+1/0) levels span 0.18 eV, or 7% of HSE06's gap. From the vacuum, the 4 functionals' (0/-1) levels span 0.11 eV, or 4% of HSE06's gap.", "states": [{"charge": 1, "method": "HSE06", "net_spin_μB": 0, "structure": "One N lies 0.24 Å beyond the sheet's outer plane of atoms, bridging two atoms, with 1 S at 1.66 Å and 2 Ge at 1.87 and 2.13 Å. Of the host's atoms, these have drawn apart: Ge–S from 2.41 to 2.97 Å. The sheet bends by 0.5 Å across the cell.", "Bader_charges_e": ["N -1.42"], "one_electron_levels_in_the_gap_eV": {"HSE06": ["2.14: empty, 57% on Ge, 37% on S, 5% on N"], "r²SCAN+rVV10 with spin–orbit coupling": ["1.58 (×2): empty"]}, "charge_correction_eV": 0.67, "nearest_atoms": ["N 0.00 0.00 1.12", "S -0.18 1.46 0.34", "Ge 1.09 -1.28 0.30", "Ge -1.87 -1.01 1.10", "S -0.41 -2.91 0.68", "S 1.34 -0.59 -1.82", "S -2.14 -0.57 -1.31", "Ge -0.52 0.96 -2.05", "Ge 1.49 3.17 1.06", "S 3.18 1.57 0.60", "Ge -2.13 3.06 1.17"]}, {"charge": 0, "method": "HSE06", "net_spin_μB": 1, "structure": "One N lies 0.27 Å beyond the sheet's outer plane of atoms, with 1 S at 1.64 Å and 2 Ge at 1.98 and 2.02 Å. Of the host's atoms, these have drawn apart: Ge–S from 2.41 to 3.06 Å. The sheet bends by 0.3 Å across the cell.", "largest_moments_μB": ["Ge 0.32", "S 0.20", "N 0.14", "S 0.06"], "Bader_charges_e": ["N -1.45"], "one_electron_levels_in_the_gap_eV": {"HSE06": ["0.21: up, filled, 45% on S, 42% on Ge, 13% on N", "1.34: down, empty, 46% on Ge, 43% on S, 11% on N"], "r²SCAN+rVV10 with spin–orbit coupling": ["0.17: filled", "0.82: empty"]}, "nearest_atoms": ["N 0.00 0.00 1.30", "S -0.07 1.39 0.43", "Ge 1.43 -1.28 0.84", "Ge -1.67 -1.14 1.22", "S -0.12 -3.00 1.01", "S -1.89 -0.79 -1.22", "S 1.58 -0.81 -1.46", "Ge -0.22 0.69 -1.94", "Ge 1.70 3.01 1.13", "Ge -1.93 3.00 1.16", "S 3.40 1.40 0.73"], "next_states_found": [{"higher_by_eV": {"HSE06": 0.05}, "net_spin_μB": 1, "structure": "One N lies 1.22 Å from the sheet's middle plane, with 1 S at 1.62 Å and 2 Ge at 1.96 and 2.02 Å. Of the host's atoms, these have drawn apart: Ge–S from 2.41 to 3.05 Å and Ge–S from 2.41 to 3.17 Å. The sheet bends by 0.2 Å across the cell."}]}, {"charge": -1, "method": "HSE06", "net_spin_μB": 0, "structure": "One N lies 0.27 Å beyond the sheet's outer plane of atoms, with 1 S at 1.63 Å and 2 Ge at 1.99 Å. Of the host's atoms, these have drawn apart: Ge–S from 2.41 to 3.11 Å (×2). The sheet bends by 0.2 Å across the cell.", "Bader_charges_e": ["N -1.55"], "one_electron_levels_in_the_gap_eV": {"HSE06": ["0.15: filled, 44% on S, 43% on Ge, 13% on N"], "r²SCAN+rVV10 with spin–orbit coupling": ["0.18 (×2): filled"]}, "charge_correction_eV": 0.63, "nearest_atoms": ["N 0.00 0.00 1.43", "S 0.00 1.35 0.53", "Ge 1.58 -1.20 1.31", "Ge -1.58 -1.20 1.31", "S 0.00 -3.07 1.16", "S 1.74 -0.88 -1.15", "S -1.74 -0.88 -1.15", "Ge 0.00 0.57 -1.82", "Ge 1.80 2.96 1.20", "Ge -1.80 2.96 1.20"], "next_states_found": [{"higher_by_eV": {"HSE06": 0.11}, "net_spin_μB": 0, "structure": "One N lies 0.08 Å beyond the sheet's outer plane of atoms, in a hollow, with 1 S at 1.68 Å and 2 Ge at 1.92 Å. Of the host's atoms, these have drawn apart: Ge–S from 2.41 to 3.11 Å and Ge–S from 2.41 to 3.12 Å. The sheet bends by 0.2 Å across the cell."}]}], "lowest_neutral_shapes_of_the_search": [{"method": "r²SCAN+rVV10, roughly, in the small cell", "above_the_lowest_eV": 0.0, "net_spin_μB": 1, "structure": "One N lies 0.28 Å beyond the sheet's outer plane of atoms, with 1 S at 1.64 Å and 2 Ge at 1.99 and 2.03 Å. Of the host's atoms, these have drawn apart: Ge–S from 2.41 to 2.99 Å. The sheet bends by 0.2 Å across the cell."}, {"method": "r²SCAN+rVV10, roughly, in the small cell", "above_the_lowest_eV": 0.07, "net_spin_μB": 1, "structure": "One N lies 1.21 Å from the sheet's middle plane, with 1 S at 1.64 Å and 2 Ge at 1.95 and 2.00 Å. Of the host's atoms, these have drawn apart: Ge–S from 2.41 to 3.06 Å and Ge–S from 2.41 to 3.15 Å."}, {"method": "r²SCAN+rVV10, roughly, in the small cell", "above_the_lowest_eV": 0.45, "net_spin_μB": 1, "structure": "One N lies 0.39 Å beyond the sheet's outer plane of atoms, with 1 S at 1.60 Å and 1 Ge at 1.86 Å. Of the host's atoms, these have drawn apart: Ge–S from 2.41 to 3.15 Å. The sheet bends by 0.1 Å across the cell."}, {"method": "r²SCAN+rVV10, roughly, in the small cell", "above_the_lowest_eV": 0.46, "net_spin_μB": 1, "structure": "One N lies 0.63 Å beyond the sheet's outer plane of atoms, with 1 S at 1.59 Å and 1 Ge at 1.86 Å. Of the host's atoms, these have drawn apart: Ge–S from 2.41 to 3.11 Å."}], "the_same_neutral_atoms_as_another_defect": {"lower_by_eV": {"HSE06": 0.17, "r²SCAN+rVV10": 0.14}, "method": "HSE06", "net_spin_μB": 1, "structure": "One N lies 0.54 Å from the sheet's middle plane, with 1 S at 1.64 Å and 2 Ge at 1.98 Å. Of the host's atoms, these have drawn apart: Ge–S from 2.41 to 2.86 Å and Ge–S from 2.40 to 3.24 Å. The sheet bends by 0.3 Å across the cell."}, "run_times": ["r²SCAN+rVV10 single point in our DFT code (48 atoms): 17 s on 4 vCPUs (AMD EPYC).", "r²SCAN+rVV10 rough relaxations of the search, up to eight in turn, in our DFT code, 21 runs (49 atoms): 86 to 4,315 s each on 4 vCPUs (AMD EPYC 9755).", "relaxations with a learned potential, and not DFT (49 atoms): 3 s on one shared H100.", "r²SCAN+rVV10 single point in our DFT code, 5 runs (100 to 101 atoms): 40 to 203 s each on 16 vCPUs (AMD EPYC, AMD EPYC 9755, Intel Xeon).", "r²SCAN+rVV10 relaxation in our DFT code, 13 runs (101 atoms): 190 to 725 s each on 16 vCPUs (AMD EPYC 9755, Intel Xeon 6975P-C).", "HSE06 single point in our DFT code (100 atoms): 12 s on one H200.", "HSE06 relaxation in our DFT code, 12 runs (101 atoms): 14 to 42 s each on one H100.", "r²SCAN+rVV10 search for a lower electronic state in our DFT code, 5 runs (101 atoms): 271 to 382 s each on 16 vCPUs (AMD EPYC 9755, Intel Xeon 6975P-C).", "HSE06 search for a lower electronic state in our DFT code, 5 runs (101 atoms): 33 to 46 s each on one H100.", "screened hybrid single point in our DFT code (100 atoms): 31 s on one H200.", "screened hybrid single point with a search for a lower electronic state in our DFT code, 3 runs (101 atoms): 41 to 105 s each on one H100.", "rev-vdW-DF2 single point in our DFT code (100 atoms): 22 s on 16 vCPUs (AMD EPYC).", "rev-vdW-DF2 relaxation with a search for a lower electronic state in our DFT code, 3 runs (101 atoms): 195 to 525 s each on 16 vCPUs (AMD EPYC 9755).", "r²SCAN+rVV10 spin–orbit single point in our DFT code (100 atoms): 10 s on one H200.", "r²SCAN+rVV10 spin–orbit single point with a search for a lower electronic state in our DFT code, 3 runs (101 atoms): 12 to 29 s each on one H100."]}